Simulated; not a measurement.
{"formula": "BaLa2Rh", "space_group": "R3m", "property": "plasma frequency and Fermi velocity", "method": {"name": "r²SCAN", "program": "The DFT code and BoltzTraP2 26.3.1", "known_error": "In our tests on 28 metals, its plasma frequencies missed the measured ones by 13% in the median and were mostly too high, most of all in the magnets Fe and FeSn, at 1.7 and 2.6 times the measured."}, "notes": ["BoltzTraP2 interpolated the bands from 512 irreducible k-points. The sums over the Fermi surface are at 300 K, without spin–orbit coupling. The plasma frequency is Drude's, unscreened. All electrons are taken to have one mean free path λ, which isn't calculated. Correlations that make electrons heavier are left out.", "These are the figures of the magnetic order that is given, and can change much with that order."], "values": {"plasma_frequency_eV": 1.72, "rms_fermi_velocity_1e5_m_per_s": 2.49, "resistivity_times_mean_free_path_1e-16_ohm_m2": 44.5, "lowest_plasma_frequency_eV": 1.24, "highest_plasma_frequency_eV": 1.92, "resistivity_times_mean_free_path_along_best_axis_1e-16_ohm_m2": 37.5, "resistivity_times_mean_free_path_along_worst_axis_1e-16_ohm_m2": 70.5}, "structure": {"cell": {"a": 4.284, "c": 30.314}, "sites": [["Ba", "3a", 0, 0, 0], ["La", "3a", 0, 0, 0.218], ["La", "3a", 0, 0, 0.4535], ["Rh", "3a", 0, 0, 0.8363]], "relaxed_in": "r²SCAN", "starting_structure": "a calculated one from the Alexandria database"}, "ground_state": {"method": "r²SCAN", "program": "dft", "energy_above_hull_meV_per_atom": null, "magnetic_order": "antiferromagnetic"}, "notes_on_the_results": {"notes": ["The plasma frequency is 1.92 eV in the ab plane and 1.24 along c, with a root mean square of 1.72. On their own k-mesh, these sums have 0.73 states per eV and atom at the Fermi level.", "The resistivity times λ is 37.5 × 10⁻¹⁶ Ω m² in the ab plane and 70.5 along c, with a harmonic mean of 44.5.", "The remaining notes are on the crystal's structure and ground state.", "The spin density's absolute value adds up to 1.10 μB per formula unit, and the moments within atomic spheres, without their signs, to 0.10. Before it's relaxed, this state lies 13.7 meV per atom below the one without spin. DFT often gives a metal weak moments that the real one lacks, so this one's may not be real.", "The energy above the hull has no value, since the competing phases weren't searched for spins that no one atom holds, which could lower them too."]}, "run_times": {"this_property": ["r²SCAN single point with band energies, 6 runs (8 atoms, 968 k-points, spin-polarised): from 7.0 min (bands at 196 k-points) to 21 min (bands at 320 k-points) on 4 vCPUs (Intel Xeon), summing to 74 min.", "r²SCAN single point with band energies (8 atoms, 968 k-points, bands at 512 k-points, spin-polarised): 4.1 min on 16 vCPUs (Intel Xeon).", "BoltzTraP2, band interpolation and Boltzmann transport, 4 runs (8 atoms, 16 bands): from 6 s (32 irreducible k-points) to 9 s (512 irreducible k-points) on 4 vCPUs, summing to 30 s.", "Together these used 6.1 vCPU-hours."]}}